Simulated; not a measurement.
{"material": "amorphous Ta₀.₆Ga₀.₄O₂.₁ on GaN", "family": "amorphous insulators on GaN and silicon carbide", "design": {"channel": "GaN", "host": "Ta", "guest": "Ga", "share": 0.4, "nitrogen": 0}, "what": "one cell of amorphous Ta₀.₆Ga₀.₄O₂.₁", "formula": "Ga14Ta20O71", "method": "Quenched from the melt with the learned potential PET-MAD, which also gave the vibrations, and relaxed with its cell in r²SCAN (our DFT code). The gap with vibrations is from one snapshot, so its difference from the gap at rest is noisy. A gap is at Γ. It passes over one filled level for every 20 anions, and up to as many empty ones that are spread over fewer than ten atoms. The optical permittivity is from r²SCAN in VASP.", "check_against_measurements": {"summary": "Barriers for holes were compared with 18 photoemission values from three groups, mostly of simple oxides on GaN. A change of insulator within one group's values was 0.63 eV off, against 1.03 eV for predicting no change, but among the metal oxides alone it was hardly better than predicting no change. Barriers for electrons failed the same check (1.6 eV off, no better than no change), and oxynitrides, the interface's own dipole and the other properties are unchecked.", "properties": {"barrier for holes": {"bar": "missed, with an error in a change of 0.63 eV, where 0.5 was allowed and predicting no change gives 1.03", "least_change_taken_as_resolved": "0.65 eV"}}, "failed": {"barrier for electrons": "an error in a change of 1.63 eV, against a bar of 0.50 and 1.60 for predicting no change"}}, "known_limit": "Against 12 measured cases on GaN and SiC, ten of this method's conduction edges were within about 0.8 eV, as often high as low. MgO's was about 3 eV too low, and that of an oxide of Al and Ti 1.5 eV too high. So a change in the barrier for electrons between insulators was no better than predicting none.", "caveats": ["By our own rule, a cell is partly crystallised if its cations' strongest Bragg peak is over half a perfect crystal's. Glassy ones have 0.15 to 0.4 of it, and some lie between.", "The hybrid's gaps of these glasses can miss those of real films by about 2 eV either way. Silica's is 9.9 eV against a measured 8.9 (Afanas'ev and Stesmans, 2000), and MgO's barriers on GaN are 2.3 eV for holes and 0.1 for electrons, against a measured 1.2 and 2.8 (Supardan and colleagues, 2019)."], "quench_ps": 14.1, "partly_crystallised": false, "density_g_cm3": 6.024, "optical_permittivity_zz": 3.527, "gap_ev": {"r2scan": 4.169, "hse06": 5.285, "dielectric_dependent_pbe0": 6.377, "dielectric_dependent_pbe0_with_vibrations": 5.85}, "cations": {"Ga": {"anions_around": 4.214, "median_bond_angstrom": 1.849}, "Ta": {"anions_around": 5.45, "median_bond_angstrom": 1.936}}, "largest_force_left_ev_angstrom": 0.03, "structure_from_learned_potential": {"lattice_angstrom": [[11.729, 0.0, 0.0], [0.0, 11.729, 0.0], [0.0, 0.0, 11.729]], "sites_fractional": [["O", 0.3005, 0.566, 0.0947], ["O", 0.2299, 0.2727, 0.9385], ["O", 0.744, 0.724, 0.2139], ["O", 0.1292, 0.7131, 0.0723], ["O", 0.2289, 0.0892, 0.8079], ["O", 0.8156, 0.5691, 0.7182], ["Ga", 0.4453, 0.1899, 0.5008], ["Ta", 0.598, 0.6736, 0.2917], ["Ta", 0.2206, 0.6189, 0.9678], ["Ga", 0.3712, 0.8913, 0.1352], ["Ga", 0.969, 0.4644, 0.9713], ["Ga", 0.0224, 0.0423, 0.249], ["Ta", 0.5973, 0.9557, 0.3942], ["O", 0.5131, 0.3262, 0.5272], ["O", 0.1409, 0.1185, 0.5488], ["O", 0.9782, 0.4113, 0.1199], ["Ta", 0.3488, 0.7231, 0.7429], ["O", 0.5377, 0.8176, 0.315], ["O", 0.5197, 0.582, 0.3996], ["Ta", 0.0523, 0.2176, 0.4444], ["O", 0.1182, 0.5121, 0.9284], ["O", 0.45, 0.3932, 0.0063], ["O", 0.1856, 0.7115, 0.3871], ["Ga", 0.4346, 0.4837, 0.1325], ["O", 0.5, 0.7357, 0.7048], ["O", 0.5396, 0.5919, 0.1667], ["O", 0.4081, 0.3797, 0.246], ["O", 0.6934, 0.0093, 0.0222], ["O", 0.2034, 0.5051, 0.2767], ["O", 0.2311, 0.7585, 0.8729], ["Ta", 0.2234, 0.9359, 0.8731], ["Ta", 0.8916, 0.3783, 0.2463], ["O", 0.7768, 0.2225, 0.7585], ["Ta", 0.3879, 0.2562, 0.9468], ["O", 0.4196, 0.319, 0.8032], ["O", 0.1268, 0.9237, 0.7172], ["O", 0.4309, 0.5289, 0.6655], ["O", 0.0767, 0.1809, 0.2855], ["Ga", 0.0502, 0.8562, 0.0736], ["O", 0.6079, 0.9341, 0.7955], ["O", 0.9802, 0.0391, 0.4098], ["O", 0.7085, 0.7027, 0.9182], ["O", 0.8008, 0.2463, 0.2445], ["Ta", 0.7729, 0.6297, 0.5719], ["O", 0.2485, 0.7, 0.627], ["O", 0.4149, 0.0078, 0.2326], ["O", 0.1395, 0.3049, 0.7071], ["Ga", 0.9807, 0.9494, 0.7745], ["O", 0.8915, 0.9995, 0.6342], ["O", 0.7161, 0.673, 0.4139], ["Ga", 0.1667, 0.7847, 0.5213], ["O", 0.8806, 0.0325, 0.1793], ["O", 0.7356, 0.7743, 0.6204], ["Ta", 0.5645, 0.9799, 0.9396], ["O", 0.3774, 0.1081, 0.6088], ["O", 0.6845, 0.9773, 0.2428], ["O", 0.4782, 0.1161, 0.9294], ["O", 0.284, 0.9518, 0.0162], ["O", 0.7903, 0.2039, 0.0221], ["O", 0.6558, 0.5205, 0.5677], ["Ga", 0.854, 0.7618, 0.9387], ["O", 0.4904, 0.8726, 0.029], ["O", 0.9294, 0.2265, 0.5459], ["O", 0.8112, 0.5142, 0.2709], ["O", 0.8029, 0.423, 0.9386], ["O", 0.3086, 0.7664, 0.2018], ["Ta", 0.1127, 0.2289, 0.8297], ["Ta", 0.8726, 0.6627, 0.3223], ["Ta", 0.7457, 0.558, 0.863], ["Ta", 0.2831, 0.3912, 0.3569], ["O", 0.9027, 0.6071, 0.9408], ["O", 0.3415, 0.8919, 0.756], ["Ga", 0.6023, 0.8475, 0.6673], ["Ta", 0.9041, 0.9267, 0.4884], ["O", 0.9758, 0.3608, 0.3736], ["Ga", 0.884, 0.1563, 0.6744], ["O", 0.6007, 0.5028, 0.8394], ["Ga", 0.4535, 0.4698, 0.8119], ["O", 0.2554, 0.9135, 0.519], ["O", 0.5876, 0.1809, 0.1774], ["O", 0.0711, 0.9273, 0.9333], ["Ga", 0.806, 0.8801, 0.2007], ["O", 0.3527, 0.2222, 0.3708], ["O", 0.7442, 0.9583, 0.4568], ["Ta", 0.7409, 0.1244, 0.1462], ["O", 0.907, 0.6181, 0.4772], ["O", 0.9867, 0.3155, 0.8985], ["O", 0.5445, 0.9085, 0.536], ["O", 0.8805, 0.8454, 0.8155], ["O", 0.8858, 0.8318, 0.3377], ["O", 0.357, 0.1997, 0.1092], ["Ta", 0.2411, 0.0256, 0.6266], ["O", 0.8954, 0.8262, 0.0766], ["O", 0.5376, 0.1065, 0.3996], ["O", 0.352, 0.5901, 0.8587], ["Ta", 0.187, 0.6656, 0.2399], ["Ta", 0.5004, 0.4835, 0.5319], ["Ga", 0.8289, 0.2742, 0.8908], ["O", 0.1028, 0.9236, 0.1996], ["O", 0.0145, 0.8219, 0.5327], ["O", 0.3435, 0.4779, 0.4662], ["O", 0.1728, 0.3229, 0.4533], ["O", 0.0148, 0.6524, 0.2519], ["O", 0.9942, 0.113, 0.789], ["Ta", 0.4379, 0.1643, 0.2359]]}, "structure_after_r2scan": {"lattice_angstrom": [[11.7, 0.399, 0.318], [0.399, 11.22, 0.162], [0.318, 0.162, 12.061]], "sites_fractional": [["O", 0.3345, 0.5563, 0.0715], ["O", 0.2447, 0.2668, 0.9251], ["O", 0.765, 0.7169, 0.2215], ["O", 0.1431, 0.7181, 0.0733], ["O", 0.228, 0.0897, 0.7949], ["O", 0.7897, 0.5897, 0.7297], ["Ga", 0.4472, 0.1814, 0.488], ["Ta", 0.6214, 0.6466, 0.2861], ["Ta", 0.2301, 0.6096, 0.9725], ["Ga", 0.3736, 0.8912, 0.1239], ["Ga", 0.9633, 0.4808, 0.9733], ["Ga", 0.0156, 0.0185, 0.2796], ["Ta", 0.5967, 0.937, 0.3854], ["O", 0.532, 0.3037, 0.5223], ["O", 0.1479, 0.1347, 0.5523], ["O", 0.9374, 0.4225, 0.1154], ["Ta", 0.352, 0.7035, 0.731], ["O", 0.5469, 0.7976, 0.3051], ["O", 0.5405, 0.5521, 0.393], ["Ta", 0.0605, 0.2203, 0.4387], ["O", 0.1189, 0.5085, 0.9554], ["O", 0.4795, 0.3664, 0.0047], ["O", 0.1583, 0.738, 0.3996], ["Ga", 0.461, 0.4689, 0.1213], ["O", 0.5066, 0.7271, 0.6956], ["O", 0.5668, 0.5695, 0.1649], ["O", 0.417, 0.372, 0.2405], ["O", 0.7044, 0.9905, 0.0216], ["O", 0.2321, 0.5425, 0.2747], ["O", 0.2384, 0.7521, 0.8671], ["Ta", 0.226, 0.9315, 0.8674], ["Ta", 0.8549, 0.376, 0.2393], ["O", 0.7797, 0.2654, 0.761], ["Ta", 0.4041, 0.2383, 0.9492], ["O", 0.4488, 0.3011, 0.8066], ["O", 0.1232, 0.9233, 0.7187], ["O", 0.4356, 0.5226, 0.6624], ["O", 0.1075, 0.1363, 0.3067], ["Ga", 0.0534, 0.8626, 0.0683], ["O", 0.6004, 0.9348, 0.7834], ["O", 0.962, 0.0326, 0.429], ["O", 0.6963, 0.7506, 0.929], ["O", 0.7607, 0.2515, 0.2287], ["Ta", 0.7639, 0.6322, 0.5741], ["O", 0.2459, 0.6911, 0.6276], ["O", 0.4054, 0.006, 0.22], ["O", 0.1537, 0.3337, 0.7116], ["Ga", 0.9806, 0.9726, 0.7781], ["O", 0.8768, 0.0258, 0.6434], ["O", 0.7088, 0.6889, 0.429], ["Ga", 0.1492, 0.7893, 0.5429], ["O", 0.8878, 0.0343, 0.1901], ["O", 0.7457, 0.7973, 0.6126], ["Ta", 0.5882, 0.9402, 0.9378], ["O", 0.3829, 0.0991, 0.5993], ["O", 0.6886, 0.9696, 0.2396], ["O", 0.4894, 0.0849, 0.9419], ["O", 0.283, 0.9452, 0.0059], ["O", 0.798, 0.1953, 0.0129], ["O", 0.6589, 0.5114, 0.5737], ["Ga", 0.85, 0.7883, 0.9441], ["O", 0.4949, 0.8469, 0.0271], ["O", 0.9375, 0.2523, 0.5433], ["O", 0.7791, 0.5158, 0.3013], ["O", 0.7845, 0.4439, 0.9462], ["O", 0.3104, 0.7735, 0.2072], ["Ta", 0.1225, 0.2458, 0.8265], ["Ta", 0.8779, 0.6574, 0.3399], ["Ta", 0.7282, 0.5879, 0.8747], ["Ta", 0.2907, 0.4067, 0.3538], ["O", 0.8928, 0.6261, 0.9303], ["O", 0.3368, 0.8858, 0.7392], ["Ga", 0.5919, 0.8547, 0.6577], ["Ta", 0.8775, 0.9281, 0.5196], ["O", 0.9558, 0.3222, 0.3381], ["Ga", 0.8865, 0.191, 0.6729], ["O", 0.5857, 0.5353, 0.854], ["Ga", 0.4681, 0.4576, 0.8061], ["O", 0.2459, 0.9112, 0.5207], ["O", 0.5778, 0.1697, 0.1578], ["O", 0.0713, 0.942, 0.934], ["Ga", 0.8214, 0.8743, 0.21], ["O", 0.3475, 0.2258, 0.3728], ["O", 0.7313, 0.9673, 0.4549], ["Ta", 0.7378, 0.1151, 0.1346], ["O", 0.902, 0.5952, 0.4899], ["O", 0.9853, 0.3334, 0.8983], ["O", 0.5325, 0.8978, 0.5246], ["O", 0.8701, 0.8852, 0.8286], ["O", 0.8882, 0.8259, 0.3519], ["O", 0.3461, 0.2073, 0.1078], ["Ta", 0.246, 0.0245, 0.6262], ["O", 0.9025, 0.8287, 0.0778], ["O", 0.5287, 0.0941, 0.3767], ["O", 0.3452, 0.5689, 0.8457], ["Ta", 0.1745, 0.707, 0.2538], ["Ta", 0.5119, 0.4675, 0.5299], ["Ga", 0.8293, 0.2922, 0.894], ["O", 0.0872, 0.8847, 0.2133], ["O", 0.9925, 0.8135, 0.5612], ["O", 0.3534, 0.4664, 0.4713], ["O", 0.1536, 0.3515, 0.4216], ["O", 0.0129, 0.6352, 0.2574], ["O", 0.9992, 0.1394, 0.7789], ["Ta", 0.4298, 0.167, 0.2288]]}, "run_times": ["r²SCAN and HSE06 on the channel's crystal in our DFT code (4 atoms): 11 s on 16 vCPUs (Intel Xeon).", "melt, quench and vibrations of the glass with PET-MAD, 6 runs (105 atoms): 2,636 to 2,889 s each on 4 vCPUs (AMD EPYC).", "r²SCAN relaxation of the glass in our DFT code, 6 runs (105 atoms): 192 to 932 s each on 16 vCPUs (AMD EPYC, Intel Xeon).", "levels of the glass in our DFT code, once with HSE06 and twice with dielectric-dependent PBE0, 6 runs (105 atoms): 303 to 545 s each on 16 vCPUs (AMD EPYC, Intel Xeon).", "melt and quench of the insulator on the channel with PET-MAD, 10 runs (289 atoms): 1,461 to 2,188 s each on 16 vCPUs (AMD EPYC).", "r²SCAN relaxation of the stack in our DFT code, 10 runs (379 atoms): 429 to 656 s each on 16 vCPUs (AMD EPYC, Intel Xeon)."]}